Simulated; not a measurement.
{"formula": "Ba2YReO6", "space_group": "Fm-3m", "property": "plasma frequency and Fermi velocity", "method": {"name": "r²SCAN", "program": "The DFT code and BoltzTraP2 26.3.1", "known_error": "In our tests on 28 metals, its plasma frequencies missed the measured ones by 13% in the median and were mostly too high, most of all in the magnets Fe and FeSn, at 1.7 and 2.6 times the measured."}, "notes": ["BoltzTraP2 interpolated the bands from 56 irreducible k-points. The sums over the Fermi surface are at 300 K, without spin–orbit coupling. The plasma frequency is Drude's, unscreened. All electrons are taken to have one mean free path λ, which isn't calculated. Correlations that make electrons heavier are left out.", "These are the figures of the magnetic order that is given, and can change much with that order.", "The remaining notes are on the crystal's structure and ground state.", "Without a U, r²SCAN can turn an insulating oxide or halide with moments into a metal.", "The magnetic orders were compared without spin–orbit coupling, which is strong on Re, and can change which is lowest.", "r²SCAN can give a metal moments that are too large, or that the real one lacks, and can choose the wrong order."], "caution": "The crystal's structure or ground state is in some doubt; see the notes after the results.", "structure": {"cell": {"a": 8.384}, "sites": [["Ba", "8c", 0.25, 0.25, 0.25], ["Y", "4a", 0, 0, 0], ["Re", "4b", 0.5, 0.5, 0.5], ["O", "24e", 0.2655, 0, 0]], "relaxed_in": "r²SCAN", "starting_structure": "a calculated one from the Materials Project"}, "values": {"plasma_frequency_eV": 1.85, "rms_fermi_velocity_1e5_m_per_s": 2.2, "resistivity_times_mean_free_path_1e-16_ohm_m2": 33.5, "spin_polarisation_of_current_percent": 100}, "ground_state": {"method": "r²SCAN", "program": "dft", "energy_above_hull_meV_per_atom": 0, "magnetic_order": "ferromagnetic", "kind_of_order_is_decided_in_this_method": false}, "notes_on_the_results": {"notes": ["The mean plasma frequency is 1.85 eV for the majority spin and 0.00 eV for the minority spin, which add in squares. In these sums the two spins have 0.40 and 0.00 states per eV and atom. With one relaxation time, the current's spin polarisation is 100%, in favour of the majority spin.", "The remaining notes are on the crystal's structure and ground state.", "The magnetic order is undecided, since the lowest states are too close to rank with confidence.", "The Re ions lie on a symmetry axis and, by a rough count from the net moment, may have their d level partly filled. Uniform strains that split it led to no clearly lower state, but no run started from a Jahn–Teller distortion that alternates from ion to ion. So r²SCAN could have missed a gap that needs such a distortion, or an order of the orbitals or charges."]}, "run_times": {"this_property": ["r²SCAN single point with band energies (10 atoms, 9×9×9 k-mesh, bands at 29 k-points, spin-polarised): 19 s on 4 vCPUs (AMD EPYC).", "r²SCAN single point with band energies, 2 runs (10 atoms, 9×9×9 k-mesh, spin-polarised): 10 s (bands at 56 k-points) and 26 s (bands at 320 k-points) on 16 vCPUs (AMD EPYC).", "BoltzTraP2, band interpolation and Boltzmann transport, 2 runs (10 atoms, 3 bands): 4 s (29 irreducible k-points) and 4 s (56 irreducible k-points) on 4 vCPUs (Intel Xeon).", "Together these used 11 vCPU-minutes."]}}